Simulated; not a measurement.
{"formula": "SrPdO2", "space_group": "Cmcm", "property": "refractive index and optical absorption", "method": {"name": "r²SCAN by independent particles, moved to HSE06's gap, without excitons, local fields, phonons or spin–orbit coupling", "program": "dft", "known_error": "In our tests on 54 crystals with direct gaps over 1.2 eV, it missed the refractive index measured below the gap by 3% on average, while Abbe numbers were about a quarter too high, and absorption near the edge was often only half the measured."}, "notes": ["The onsets share the error of HSE06's gap. We have no test on such crystals, and in our tests on nine compounds of Pd, Pt or Ir without moments, none an oxide, fluoride or chloride, HSE06 missed the measured gap by 0.3 eV on average, either way.", "Coordinates of k are in the reciprocal axes of the conventional cell."], "caution": "Some of these results are doubtful; see the notes after them.", "values": {"refractive_index_at_long_wavelengths": 2.16, "electronic_permittivity": 4.66, "refractive_index_at_589_nm": 2.26, "refractive_index_at_589_nm_by_polarisation": {"along a": 2.24, "along b": 2.06, "along c": 2.44}, "birefringence_at_long_wavelengths": 0.301, "birefringence_at_589_nm": 0.378, "abbe_number": null, "onset_of_direct_absorption_at_1_per_μm_eV": 2.82, "onset_above_band_gap_eV": 0.43, "onset_of_direct_absorption_at_10_per_μm_eV": 3.92, "direct_absorption_at_589_nm_per_μm": 0, "efficiency_of_an_ideal_solar_cell_0.5_μm_thick_by_direct_absorption_percent": 5.2}, "structure": {"cell": {"a": 5.69, "b": 8.402, "c": 5.293}, "sites": [["Sr", "4c", 0, 0.3491, 0.25], ["Pd", "4a", 0, 0, 0], ["O", "8g", 0.2378, 0.0911, 0.25]], "relaxed_in": "r²SCAN", "starting_structure": "a calculated one from the Alexandria database"}, "ground_state": {"method": "r²SCAN", "program": "dft", "energy_above_hull_meV_per_atom": 119, "magnetic_order": "none"}, "notes_on_the_results": {"notes": ["Every transition is moved up by 1.46 eV, which makes the least direct gap 2.77 eV, as in HSE06. The band gap in HSE06 is 2.39 eV, and without phonons nothing is absorbed between the two.", "The transition across r²SCAN's least direct gap, at a point near k = (0.5, 0, 0), is weak: its Kane energy 2|p|²/m is 0.10 eV, as a mean over polarisations (0.00 along a, 0.00 along b and 0.30 along c). The first transition at that point whose mean Kane energy is 1 eV or more lies 2.56 eV higher.", "Some polarisation reaches 1 per μm at 2.77 eV, and each has done so by 3.07 eV. But they don't all reach it at once until 3.47 eV. By axis, it is first reached at 3.06 eV along a, 2.89 eV along b and 2.77 eV along c.", "Up to 10 eV, the mean ε₂, smoothed by 0.1 eV, has peaks of 4.6 at 4.8 eV, 5.4 at 6.0 eV and 5.5 at 6.8 eV.", "The mean index rises by 0.0895 from 656 to 486 nm, for an Abbe number of 14.0, which doesn't count, since with phonons the crystal would absorb some of that light across its indirect gap.", "Sunlight (AM1.5G) offers 7.7 mA/cm² above the band gap of 2.39 eV, of which a film 500 nm thick on a mirror, with no reflection at its front, absorbs 2.8 by direct transitions. With only the radiative loss of a perfect absorber with that gap, a film's efficiency would be 5.2%. With so indirect a gap a real film also absorbs with a phonon's help, as silicon does, and could be far more efficient. That is as uncertain as the absorption near the edge.", "The shift exceeds the gap that it corrects, so the strength of the absorption near the edge is uncertain.", "The remaining notes are on the crystal's structure and ground state.", "In our tests on compounds of Rh, Ir, Pd, Pt or Au with oxygen or a halogen, so narrow a gap in r²SCAN was typically 45 to 65% narrower than HSE06's, which may itself be too wide."]}, "run_times": {"this_property": ["HSE06 single point with band energies (8 atoms, 180 k-points, bands at 5 k-points): 15 s on 16 vCPUs (AMD EPYC).", "r²SCAN single point with independent-particle optics (8 atoms, 128 k-points, 64-point k-mesh for the optics, 87 bands, k·p interpolation between the k-points): 31 s on 4 vCPUs (AMD EPYC).", "r²SCAN single point with independent-particle optics (8 atoms, 128 k-points, 1 k-point for the optics, 32 empty bands): 8 s on 4 vCPUs (AMD EPYC).", "Together these used 6.6 vCPU-minutes."]}}